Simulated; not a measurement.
{"material": "amorphous SiO₂/largely crystalline HfO₂ with an oxide layer of 50% Ba and 50% Ca", "family": "dipole layers between amorphous silica and largely crystalline hafnia", "design": {"dopant": "Ca", "codopant": "Ba", "share": 50}, "added_cations_1e14_per_cm2": {"Ba": 3.63, "Ca": 3.63}, "method": "Learned potentials made this structure. NEP89 quenched the two films, and PET-MAD relaxed them, and then, with every mass set to 25 u, melted the middle of the stack at 5000 K, held it at 3200 K for 4.5 ps, cooled it to 1400 K in 9 ps and then to 100 K, and relaxed it. r²SCAN at 500 eV (PAW, Γ point, dipole correction) then relaxed it for up to 12 steps, towards 0.12 eV/Å. Atoms tagged 0 stayed where the potentials put them, and those tagged 2 moved as one body. The undoped stacks' and crystalline oxides' values were calculated beforehand in the DFT code, with the same PAW files. A threshold shift is the vacuum step of a blank, which is the same stack with a layer of HfO₂, less this stack's.", "check_against_measurements": "This method missed its check: for six elements, differences between mean shifts were 0.32 V off, where 0.25 was allowed and predicting no change gives 0.44. That supports a large change's direction, and not its size. The other quantities are unchecked. No measured shift was compared for Ba. No measured shift was compared for Ca.", "limits": "There is no silicon channel, gate metal or fixed charge, and the layer was put at the interface by hand. The potentials have no explicit long-range electrostatics. PET-MAD's energies favour large dipoles more than r²SCAN's do, so it probably exaggerates differences between layers. The slab's free faces can set its gap. The melt's height is fixed by an assumed volume for each oxide, which the added thickness mostly repeats.", "note": "This is one small glass. Its step scatters from glass to glass by 0.6 to 1.2 V, depending on the layer, so only the mean of many is a prediction. A state's shares are as the DFT code divides it among the atoms, and another division would give other shares.", "zero_of_the_shifts": "The blank only adds HfO₂ to HfO₂, which should shift nothing, yet its vacuum step lies 0.26 ± 0.05 V from that of the stack with no layer, for an unknown cause. So the zero of these shifts is unsure by about that much, and those from the blank were mostly more negative than the measured ones.", "threshold_shift_of_all_cells_V": {"mean": -1.093, "standard_error": 0.077, "cells": 128, "mean_from_the_stack_with_no_layer": -0.828}, "r2SCAN": {"vacuum_step_hafnia_less_silica_eV": -0.249, "slab_gap_eV": 4.161, "highest_filled_state_shares": {"Si": 0.01, "O": 0.95, "Hf": 0.02, "Ca": 0.0, "Ba": 0.02}, "lowest_empty_state_shares": {"Si": 0.05, "O": 0.55, "Hf": 0.3, "Ca": 0.04, "Ba": 0.06}, "threshold_shift_V": -1.294, "largest_force_left_eV_per_angstrom": 0.27, "dopants": {"Ba": {"effective_coordination_number": 5.11, "oxygen_bond_angstrom": 2.711, "share_of_its_oxygens_on_Si": 0.62, "share_of_its_oxygens_on_Hf": 0.48}, "Ca": {"effective_coordination_number": 4.69, "oxygen_bond_angstrom": 2.335, "share_of_its_oxygens_on_Si": 0.63, "share_of_its_oxygens_on_Hf": 0.37}}, "Si_O_Si_bridges": 42, "oxygens_on_one_Si": 12, "O_O_bonds": 0}, "structure_from_the_learned_potentials": {"cell_angstrom": [10.5, 10.5, 29.0], "elements": "Si O Si Si Si O O O O Si O O Si O O O O O Si O O Si O O Si Si O Si O Si O O O O Si O O Si O Si O O O Si Si O Si Si Si O Si O O O Si O O O O O O O O Si O O O O O Si O O Hf O Hf O O O O O O Hf O O O Hf Hf O Hf O O Hf Hf Hf O O Hf O Hf O O Hf Hf Hf O Hf O O O Hf O O Hf Hf Hf O O O O O O Hf O O Hf O O O O O O O O O O Hf O O Hf Hf O O O O O O O Ca O O Ca Ba Ba Ba O O Ba O Ca Ca", "tags": "0000100111000100000111001101100111011011100001101100001110011011110010002212121222122121222221112111211221222211221221211221112222211111121111111111111111111111", "positions_angstrom": [[8.664, 9.329, 6.194], [10.185, 8.838, 6.133], [7.684, 6.596, 6.047], [7.259, 2.282, 8.473], [8.844, 8.522, 11.215], [2.057, 10.131, 6.115], [5.978, 1.662, 7.679], [3.677, 7.326, 9.718], [3.306, 5.874, 11.886], [2.816, 2.412, 9.038], [9.453, 3.037, 5.2], [3.985, 9.291, 7.59], [4.941, 5.082, 6.22], [10.208, 0.26, 9.174], [10.035, 4.465, 7.449], [1.264, 8.725, 8.179], [8.048, 9.364, 7.714], [1.68, 3.224, 8.246], [7.469, 8.053, 8.514], [4.431, 1.996, 12.38], [1.847, 9.834, 10.5], [2.422, 5.209, 13.138], [6.226, 5.941, 5.704], [8.746, 0.332, 5.584], [5.318, 4.361, 9.112], [4.46, 6.525, 10.955], [8.416, 2.32, 7.358], [9.148, 0.849, 10.286], [4.213, 3.21, 9.23], [5.539, 1.998, 6.134], [4.389, 0.881, 5.863], [9.598, 4.944, 15.55], [10.232, 8.34, 10.243], [7.685, 1.266, 9.647], [3.386, 0.126, 6.905], [2.331, 2.248, 10.579], [0.599, 5.069, 9.873], [2.026, 5.938, 6.068], [8.763, 10.154, 11.332], [5.058, 9.275, 11.743], [6.808, 3.705, 9.094], [6.88, 1.986, 5.211], [7.811, 8.13, 5.446], [4.512, 8.522, 8.892], [0.859, 4.606, 8.363], [9.612, 2.085, 11.114], [2.897, 2.204, 12.115], [1.22, 8.806, 6.557], [8.606, 3.976, 14.688], [5.303, 7.604, 11.808], [9.922, 4.499, 5.82], [8.8, 5.603, 5.425], [1.813, 5.718, 7.669], [5.887, 7.891, 8.373], [2.034, 9.891, 12.16], [5.372, 5.331, 10.408], [6.054, 10.015, 12.724], [4.932, 5.23, 7.824], [3.539, 5.602, 5.602], [2.013, 0.941, 12.746], [2.298, 3.569, 12.882], [0.9, 5.006, 5.304], [4.896, 9.562, 10.127], [0.64, 9.477, 9.476], [7.751, 8.053, 10.086], [8.765, 7.736, 12.566], [4.967, 3.49, 5.91], [1.839, 7.519, 5.815], [2.992, 5.657, 14.564], [8.409, 1.913, 5.787], [7.998, 6.759, 7.662], [3.024, 1.074, 8.148], [6.244, 5.24, 22.274], [7.356, 3.49, 21.983], [6.902, 10.466, 19.145], [10.078, 10.488, 21.786], [7.032, 4.418, 14.915], [7.687, 1.741, 23.797], [0.859, 1.811, 20.143], [4.878, 1.737, 23.749], [10.076, 3.483, 21.782], [3.58, 10.487, 23.372], [7.44, 6.981, 18.636], [2.108, 10.486, 21.98], [7.358, 10.492, 21.984], [0.347, 10.48, 19.369], [0.993, 1.737, 22.263], [6.061, 5.189, 20.192], [0.994, 8.737, 22.265], [2.436, 8.738, 23.795], [2.435, 1.74, 23.789], [8.832, 3.487, 23.37], [0.994, 5.236, 22.264], [10.263, 3.635, 19.637], [10.155, 6.808, 18.212], [8.724, 4.955, 19.579], [6.245, 8.741, 22.272], [1.978, 7.978, 17.06], [1.701, 6.748, 18.795], [5.272, 3.179, 18.311], [4.828, 10.49, 21.789], [8.679, 5.723, 17.269], [3.456, 6.572, 16.347], [8.832, 10.49, 23.372], [7.689, 5.238, 23.8], [6.945, 3.493, 19.411], [10.13, 1.738, 23.742], [4.879, 5.239, 23.748], [2.107, 6.987, 21.982], [6.242, 1.74, 22.273], [6.259, 1.62, 20.166], [8.261, 7.149, 16.045], [3.581, 6.986, 23.374], [3.578, 3.487, 23.372], [8.971, 1.951, 17.228], [10.075, 6.986, 21.782], [4.878, 8.737, 23.745], [2.288, 10.359, 18.868], [2.435, 5.237, 23.794], [7.42, 0.724, 17.432], [7.608, 3.866, 17.455], [8.834, 6.988, 23.373], [7.688, 8.744, 23.799], [3.788, 7.229, 18.72], [5.598, 6.994, 19.515], [1.035, 5.258, 20.102], [4.827, 6.988, 21.789], [10.13, 5.235, 23.739], [4.827, 3.488, 21.79], [2.107, 3.489, 21.977], [10.13, 8.733, 23.741], [5.02, 10.229, 18.409], [0.69, 8.435, 20.013], [6.256, 8.721, 20.209], [2.956, 0.384, 16.03], [3.388, 9.551, 17.326], [8.664, 2.256, 19.339], [7.356, 6.991, 21.989], [9.142, 7.484, 19.804], [5.732, 3.754, 16.425], [10.361, 0.578, 17.562], [5.159, 5.631, 16.623], [4.59, 2.615, 15.369], [2.216, 5.384, 17.453], [0.954, 5.759, 12.847], [8.796, 9.424, 19.458], [8.778, 2.43, 15.26], [1.314, 6.934, 10.969], [10.427, 3.428, 17.697], [1.09, 8.803, 12.773], [3.935, 1.188, 19.818], [10.469, 7.517, 14.697], [6.521, 7.161, 14.393], [2.029, 2.797, 16.244], [4.391, 8.315, 15.924], [8.803, 3.968, 13.103], [7.105, 2.046, 12.478], [3.59, 9.473, 12.438], [10.483, 3.928, 11.733], [4.376, 0.577, 14.355]]}, "structure_after_r2SCAN": {"cell_angstrom": [10.5, 10.5, 29.0], "elements": "Si O Si Si Si O O O O Si O O Si O O O O O Si O O Si O O Si Si O Si O Si O O O O Si O O Si O Si O O O Si Si O Si Si Si O Si O O O Si O O O O O O O O Si O O O O O Si O O Hf O Hf O O O O O O Hf O O O Hf Hf O Hf O O Hf Hf Hf O O Hf O Hf O O Hf Hf Hf O Hf O O O Hf O O Hf Hf Hf O O O O O O Hf O O Hf O O O O O O O O O O Hf O O Hf Hf O O O O O O O Ca O O Ca Ba Ba Ba O O Ba O Ca Ca", "tags": "0000100111000100000111001101100111011011100001101100001110011011110010002212121222122121222221112111211221222211221221211221112222211111121111111111111111111111", "positions_angstrom": [[8.664, 9.329, 6.194], [10.185, 8.838, 6.133], [7.684, 6.596, 6.047], [7.259, 2.282, 8.473], [8.854, 8.461, 11.131], [2.057, 10.131, 6.115], [5.978, 1.662, 7.679], [3.633, 7.309, 9.581], [3.024, 5.838, 11.699], [2.804, 2.397, 9.025], [9.453, 3.037, 5.2], [3.985, 9.291, 7.59], [4.941, 5.082, 6.22], [10.233, 0.217, 9.156], [10.035, 4.465, 7.449], [1.264, 8.725, 8.179], [8.048, 9.364, 7.714], [1.68, 3.224, 8.246], [7.469, 8.053, 8.514], [4.445, 1.691, 12.224], [1.827, 9.764, 10.546], [2.543, 5.031, 13.09], [6.226, 5.941, 5.704], [8.746, 0.332, 5.584], [5.29, 4.334, 9.102], [4.246, 6.456, 10.835], [8.416, 2.32, 7.358], [9.189, 0.794, 10.27], [4.21, 3.165, 9.206], [5.539, 1.998, 6.134], [4.389, 0.881, 5.863], [9.651, 4.354, 15.368], [10.197, 8.299, 10.14], [7.735, 1.277, 9.64], [3.386, 0.126, 6.905], [2.315, 2.119, 10.532], [0.544, 5.01, 9.895], [2.026, 5.938, 6.068], [8.733, 10.08, 11.29], [4.99, 9.123, 11.736], [6.794, 3.705, 9.081], [6.88, 1.986, 5.211], [7.811, 8.13, 5.446], [4.512, 8.522, 8.892], [0.859, 4.606, 8.363], [9.711, 1.953, 11.157], [2.922, 2.018, 12.04], [1.22, 8.806, 6.557], [8.509, 3.612, 14.49], [5.125, 7.463, 11.741], [9.922, 4.499, 5.82], [8.8, 5.603, 5.425], [1.813, 5.718, 7.669], [5.887, 7.891, 8.373], [2.0, 9.795, 12.196], [5.235, 5.262, 10.416], [6.081, 9.711, 12.721], [4.932, 5.23, 7.824], [3.539, 5.602, 5.602], [1.965, 0.852, 12.742], [2.395, 3.415, 12.769], [0.9, 5.006, 5.304], [4.869, 9.527, 10.151], [0.665, 9.432, 9.479], [7.696, 8.008, 10.089], [9.008, 7.508, 12.371], [4.967, 3.49, 5.91], [1.839, 7.519, 5.815], [3.564, 5.313, 14.291], [8.409, 1.913, 5.787], [7.998, 6.759, 7.662], [3.024, 1.074, 8.148], [6.139, 4.516, 21.811], [7.25, 2.767, 21.52], [6.758, 9.744, 18.718], [9.972, 9.764, 21.323], [7.07, 4.294, 15.032], [7.581, 1.018, 23.334], [0.753, 1.107, 19.701], [4.772, 1.014, 23.286], [9.971, 2.76, 21.319], [3.474, 9.764, 22.909], [7.393, 6.297, 18.283], [2.002, 9.763, 21.517], [7.252, 9.769, 21.521], [0.165, 9.798, 18.928], [0.887, 1.014, 21.8], [5.994, 4.492, 19.749], [0.889, 8.014, 21.802], [2.33, 8.015, 23.332], [2.33, 1.016, 23.326], [8.726, 2.764, 22.907], [0.889, 4.513, 21.801], [10.202, 2.876, 19.168], [10.026, 6.126, 17.794], [8.645, 4.159, 19.12], [6.14, 8.018, 21.809], [1.93, 7.421, 16.648], [1.551, 6.058, 18.429], [5.144, 2.538, 18.049], [4.723, 9.767, 21.326], [8.44, 5.164, 16.846], [3.522, 6.131, 16.182], [8.726, 9.766, 22.909], [7.583, 4.515, 23.337], [6.916, 2.768, 19.096], [10.024, 1.015, 23.279], [4.773, 4.515, 23.285], [2.001, 6.264, 21.519], [6.136, 1.017, 21.81], [6.187, 0.906, 19.734], [8.226, 6.737, 15.738], [3.475, 6.263, 22.911], [3.472, 2.764, 22.91], [8.811, 1.21, 16.789], [9.969, 6.263, 21.319], [4.773, 8.014, 23.282], [2.115, 9.749, 18.486], [2.33, 4.514, 23.331], [7.28, -0.054, 16.956], [7.496, 3.076, 17.138], [8.729, 6.264, 22.91], [7.583, 8.02, 23.336], [3.54, 6.659, 18.448], [5.445, 6.225, 18.98], [0.956, 4.509, 19.628], [4.722, 6.264, 21.326], [10.024, 4.512, 23.276], [4.722, 2.764, 21.327], [2.002, 2.766, 21.514], [10.025, 8.009, 23.278], [4.852, 9.707, 18.03], [0.566, 7.752, 19.562], [6.1, 7.988, 19.702], [2.855, -0.046, 15.699], [3.244, 9.082, 16.976], [8.606, 1.437, 18.888], [7.251, 6.268, 21.526], [9.021, 6.821, 19.412], [5.61, 3.358, 16.322], [10.13, -0.29, 17.06], [5.193, 5.268, 16.96], [4.588, 2.309, 15.102], [2.169, 4.806, 16.984], [1.028, 5.517, 13.238], [8.668, 8.73, 19.035], [8.519, 1.98, 14.835], [0.775, 6.839, 11.454], [10.408, 2.504, 17.26], [1.039, 8.726, 12.819], [3.812, 0.696, 19.398], [10.417, 7.677, 14.987], [6.531, 6.867, 14.069], [1.858, 2.427, 15.686], [4.437, 7.852, 15.724], [8.552, 3.83, 12.906], [7.037, 1.738, 12.381], [3.555, 9.375, 12.47], [10.456, 3.811, 11.785], [4.509, 0.241, 14.311]]}, "run_times": ["melt and quench of 2 cells with the learned potential PET-MAD, 64 runs (160 atoms): 1,966 to 6,242 s each on 4 vCPUs (AMD EPYC, Intel Xeon).", "r²SCAN relaxation, 128 runs (160 atoms): 118 to 1,112 s each on 16 vCPUs (AMD EPYC, Intel Xeon).", "HSE06 single point, 4 runs (160 atoms): 519 to 1,405 s each on 16 vCPUs (AMD EPYC, Intel Xeon)."]}